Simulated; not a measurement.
{"step": "CH3CH2OH* → CH3CHOH* + H*", "covered_by": "(Cp)*, 3 in the cell, or 1.9 a nm²", "abbreviations": {"Cp": "cyclopentadienyl, C5H5"}, "face": "Rh(111)", "about": "Part of a network of reactions for the thermal atomic layer deposition of Rh on itself. The slab was cut from the crystal at rev-vdW-DF2's lattice (a = 3.811 Å), and is 6.6 Å thick, with its lowest 50% of atoms held. In rev-vdW-DF2's tests of this slab with Cl, CO and an adatom, a finer k-mesh than the energies' moved an energy of adsorption by up to 0.01 eV (0.6%), a wider cell (where the site was the same) by 0.04 eV (2.1%), and more held layers by 0.06 eV (3.0%), where the percentages are of those energies' mean size. The clean slab has no moment in rev-vdW-DF2, but r²SCAN+rVV10 has a magnetic state that is 3 meV an atom lower, which isn't used.", "method": "Plane-wave PAW DFT in our DFT code. rev-vdW-DF2 made the structures and vibrations, from starts that learned potentials proposed, and r²SCAN+rVV10, optB88-vdW and RPBE are single points on those structures. optB88-vdW is close kin to rev-vdW-DF2, so their agreement shows little. RPBE has no dispersion, so it binds large fragments too weakly, to the slab and to each other. A star marks what is adsorbed. Energies are electronic, with no zero-point energy unless they say so. PET-MAD ran with D3 dispersion. The slab is Rh100, with its lowest 50 atoms held, in a cell of 1.57 nm² by 25 Å, with a dipole correction. Its k-mesh is 2×2 shifted for structures and 3×3 for energies, which are extrapolated from a Gaussian smearing of 0.2 eV. Each energy had a search for lower electronic states. rev-vdW-DF2's also tested for a magnet, and the other methods have spin only where it found one. In a bond or a structure the slab's atoms are marked (s) and the layer's (l), and z is from the slab's highest atom under the layer alone. Atoms count as bonded within 1.22 times the sum of their covalent radii plus 0.1 Å, and hollows of different stacking aren't told apart. Wavenumbers are with the slab held still, so by the reduced mass the stretch of a bond to one of its atoms is too low, by up to about half where that atom is much the lighter. The layer is held still too, so the stretch of a heavy atom's bond to one of its light atoms can be several times too low. The layer's copies are spectators, and whatever the equation names is added to them. Every structure has that same count, which stay whole on the slab but are arranged anew, and its energy is taken against the layer alone, as its own search arranged it, which needn't be the lowest way. What is added can squeeze the spectators into the rest of a small cell, which can cost more than on a wide face at this coverage. Only a metal atom that is added, bare or in a complex, may bond to spectators, and not if one of its ligands is their like. Any other bond to one counts as another species, and so as another step. Whether such a layer would form, or last at a process's temperature, isn't tested here. Each reactant and product is at its lowest found, in a cell of its own with the whole layer.", "the_layer_alone_in_rev-vdW-DF2": {"copies_by_their_bonds": {"C to 1 Rh (×5)": 3}}, "search": "The learned potential PET-MAD began 18 scans and 40 guesses with the bonds half made, tried tops in 64 further arrangements of the spectators, and refined the lowest. DFT tried 3 of its lowest paths, and a lower one may exist. Moves between sites, of the spectators too, are taken to be faster than the step.", "known_errors": ["Against 15 barriers of small molecules on Ru, Rh, Ir and NiAl, derived from measurements (three are those of functionals that match molecular beams, one of them RPBE), the mean absolute error was 0.41 eV (46% of the mean size) in rev-vdW-DF2, 0.50 (55%) in r²SCAN+rVV10, 0.35 (39%) in optB88-vdW and 0.16 (18%) in RPBE. On average rev-vdW-DF2 put the 7 from the gas 0.56 eV (77%) too low, the 5 splittings on the surface 0.29 eV (31%) too low and the 3 recombinations 0.28 eV (22%) too high. In rev-vdW-DF2, 29 differences between them of over 0.2 eV (0.87 on average) were 58% off, and 86% had the right sign. So rev-vdW-DF2 missed our pass mark (0.2 eV and 25%, with differences under 50% off and 85% right in sign). RPBE met it. Trends between faces are barely tested. No measured case had a halogen, a precursor or a large ligand, or was on Mo or a silicide.", "That check is of clean faces. Among spectators only two values were checked, water's binding among O on Ru and CO's barrier to burning among O on Rh (with 0.44 of a layer, against the measured 0.5), and the mean absolute error was 0.18 eV (20% of the mean size) in rev-vdW-DF2, 0.33 (37%) in r²SCAN+rVV10, 0.18 (21%) in optB88-vdW and 0.27 (30%) in RPBE. These are too few for a pass.", "A lower arrangement may exist. A fragment that is no step's reactant has seldom had such a start.", "Of 161 random states and tops on covered faces, a search twice as long from another seed found one lower by over 0.1 eV for 29 (18%), by 1.12 eV at most, and only a higher one for 25. It found one for 1 of the 2 that had none.", "In 14 random cases with no spin in the narrower cells, VASP's r²SCAN+rVV10 gave the saddles' heights over their two ends within 0.008 eV of this program's on average (1.0% of their mean size), and 0.04 eV at worst."], "outcome": "The top is a saddle that was converged on DFT's forces, with a negative curvature along its mode. DFT relaxations from its two sides gave the structures before and after it. Those could stop at 0.05 eV/Å, so either may be a shelf and no true minimum.", "top_above_the_reactants_eV": {"covered": {"rev-vdW-DF2": 0.62, "r²SCAN+rVV10": 0.65, "optB88-vdW": 0.72, "RPBE": 0.75, "range": "0.13 eV, 19% of their mean size (0.10 eV without RPBE)"}, "clean": {"rev-vdW-DF2": 0.68, "r²SCAN+rVV10": 0.71, "optB88-vdW": 0.77, "RPBE": 0.73}}, "top_above_the_free_molecule_eV": {"covered": {"rev-vdW-DF2": -0.01, "r²SCAN+rVV10": -0.15, "optB88-vdW": 0.0, "RPBE": 1.0, "range": "1.15 eV, 397% of their mean size (0.15 eV without RPBE)", "signs": "differ, but only by RPBE's"}, "clean": {"rev-vdW-DF2": -0.08, "r²SCAN+rVV10": -0.24, "optB88-vdW": -0.04, "RPBE": 0.78}}, "top_above_the_products_eV": {"covered": {"rev-vdW-DF2": 0.73, "r²SCAN+rVV10": 0.85, "optB88-vdW": 0.75, "RPBE": 0.56, "range": "0.29 eV, 40% of their mean size (0.12 eV without RPBE)"}, "clean": {"rev-vdW-DF2": 0.81, "r²SCAN+rVV10": 0.94, "optB88-vdW": 0.81, "RPBE": 0.61}}, "reaction_energy_eV": {"covered": {"rev-vdW-DF2": -0.12, "r²SCAN+rVV10": -0.21, "optB88-vdW": -0.03, "RPBE": 0.19, "range": "0.40 eV, 291% of their mean size (0.18 eV without RPBE)", "signs": "differ, but only by RPBE's"}, "clean": {"rev-vdW-DF2": -0.14, "r²SCAN+rVV10": -0.23, "optB88-vdW": -0.05, "RPBE": 0.11}}, "rise_of_the_top_from_the_clean_face_eV": {"rev-vdW-DF2": 0.07, "r²SCAN+rVV10": 0.09, "optB88-vdW": 0.05, "RPBE": 0.22, "range": "0.17 eV, 158% of their mean size (0.04 eV without RPBE)", "signs": "agree"}, "rates": {"about": "By transition-state theory, at kT/h over the highest in free energy of the top and the two sides, with no tunnelling, diffusion or count of equivalent paths. Where two fragments meet, a constant is per site, and is to be multiplied by both coverages. The adsorbate's atoms vibrate harmonically on a rigid slab, with imaginary modes and those under 50 cm⁻¹ raised to that, which understates the entropy of what is loosely bound. They leave out the layer's own vibrations and the entropy of its arrangements.", "°C": [200, 300, 400], "forward": {"rev-vdW-DF2_zero_point_change_to_the_top_eV": -0.18, "rev-vdW-DF2_prefactor_over_the_top_at_300_°C_per_s": "5.2e+12", "log10_rate_constant_per_s": {"rev-vdW-DF2": [8.0, 8.9, 9.5], "r²SCAN+rVV10": [7.6, 8.6, 9.3], "optB88-vdW": [6.9, 8.0, 8.7], "RPBE": [6.6, 7.7, 8.5], "range": [1.4, 1.2, 1.0], "range_without_RPBE": [1.1, 0.9, 0.8]}}, "backward": {"rev-vdW-DF2_zero_point_change_to_the_top_eV": -0.02, "rev-vdW-DF2_prefactor_over_the_top_at_300_°C_per_s": "3.5e+13", "log10_rate_constant_per_s": {"rev-vdW-DF2": [5.8, 7.3, 8.2], "r²SCAN+rVV10": [4.5, 6.2, 7.3], "optB88-vdW": [5.7, 7.1, 8.1], "RPBE": [7.6, 8.7, 9.5], "range": [3.1, 2.5, 2.2], "range_without_RPBE": [1.3, 1.1, 0.9]}}, "from_the_gas": {"about": "Of an ideal gas that is trapped at every collision, and then either leaves or takes this step, on 15 sites a nm². It assumes a free way to where the path begins, which may be a ready hole in the layer, so the real chance may be orders of magnitude lower.", "collisions_per_site_and_s_at_10_Pa": [12000.0, 11000.0, 10000.0], "log10_chance_per_collision_if_the_way_in_is_free": {"rev-vdW-DF2": [-2.3, -2.5, -2.5], "r²SCAN+rVV10": [-0.9, -1.3, -1.5], "optB88-vdW": [-2.5, -2.6, -2.6], "RPBE": [-13.1, -11.4, -10.1], "range": [12.2, 10.1, 8.6], "range_without_RPBE": [1.6, 1.3, 1.1]}}}, "in_rev-vdW-DF2": {"apart": {"CH3CH2OH*": "no bond to the slab", "CH3CHOH*": "C to 1 Rh; O to 1 Rh", "H*": "H to 3 Rh"}, "along_the_path": {"before": {"eV_against_the_top_on_the_structures_mesh": -0.53, "parting_C5–H7_Å": 1.13, "bonded": "no bond to the slab"}, "top": {"eV_against_the_top_on_the_structures_mesh": 0.0, "parting_C5–H7_Å": 1.54, "bonded": "C to 1 Rh; H to 1 Rh"}, "after": {"eV_against_the_top_on_the_structures_mesh": -0.55, "parting_C5–H7_Å": 2.5, "bonded": "C to 1 Rh; H to 3 Rh"}}, "at_the_top": {"bonds_to_the_slab_Å": {"C5–Rh(s)": [2.31], "H7–Rh(s)": [1.66]}, "own_bonds_Å": {"C1–H2": 1.1, "C1–H3": 1.1, "C1–H4": 1.1, "C1–C5": 1.51, "C5–H6": 1.1, "C5–O8": 1.39, "O8–H9": 0.99}, "bader_charge_e": -0.03, "bader_charges_e": {"C1": 0.04, "H2": 0.01, "H3": 0.01, "H4": 0.01, "C5": 0.43, "H6": 0.04, "H7": -0.01, "O8": -1.07, "H9": 0.53}, "work_function_eV": {"the_layer_alone": 4.02, "with_it": 4.01}, "wavenumbers_cm-1": "864i 56 64 83 168 217 226 380 432 489 563 843 901 1001 1064 1132 1232 1326 1352 1414 1429 1754 2878 2924 2992 3007 3319", "to_the_nearest_spectators_Å": ["O8–H(l) 2.52", "H6–H(l) 2.57", "H2–H(l) 2.80"], "structure_Å": "C1 0.00 0.00 3.18; H2 -0.27 -0.99 2.78; H3 -0.44 0.12 4.19; H4 1.10 0.05 3.28; C5 -0.53 1.08 2.27; H6 -1.62 1.00 2.14; H7 0.52 0.75 1.19; O8 -0.14 2.34 2.73; H9 -0.53 3.01 2.11; Rh(s) -0.57 0.98 -0.04; H(l) 2.35 2.63 2.44; H(l) -3.48 -0.74 2.46; H(l) 0.70 -3.58 2.38"}}, "notes": ["CH3CH2OH* is bound differently on the clean face (O to 1 Rh), so the two faces' values are of unlike states.", "Some of the clean face's values are from a cell of another width.", "In RPBE the reactant lies above the free molecule at this structure, so barriers and rates from that state mean little there."], "doubts": ["The barrier to getting through the layer from the gas has no estimate here, and may be what limits this step."], "run_times": ["a search for a fragment's layers with the learned potential PET-MAD (160 atoms): 1,438 s on 16 vCPUs (AMD EPYC).", "anneals by molecular dynamics, and relaxations with a learned potential, and not DFT (130 atoms): 100 s on one shared H100.", "relaxations with a learned potential, and not DFT (130 atoms): 1 s on one shared H100.", "rev-vdW-DF2 relaxation of a slab in our DFT code, 4 runs (130 atoms): 118 to 147 s each on 16 vCPUs (AMD EPYC).", "rev-vdW-DF2 single point on a slab in our DFT code, with a search for lower electronic states, 3 runs (130 to 139 atoms): 117 to 1,746 s each on 16 vCPUs (AMD EPYC).", "a search for a fragment's poses with the learned potential PET-MAD (109 atoms): 846 s on 16 vCPUs (AMD EPYC).", "a search for a step's saddles with the learned potential PET-MAD, 2 runs (109 to 139 atoms): 1,495 to 1,683 s each on 16 vCPUs (AMD EPYC).", "a search for a fragment's poses among spectators with the learned potential PET-MAD (139 atoms): 524 s on 16 vCPUs (Intel Xeon).", "rev-vdW-DF2 search for a saddle and its ends in our DFT code, with the learned potential PET-MAD choosing the steps (139 atoms): 1,714 s on 16 vCPUs (AMD EPYC).", "r²SCAN+rVV10 single point on a slab in our DFT code, with a search for lower electronic states, 2 runs (130 to 139 atoms): 287 to 831 s each on 16 vCPUs (AMD EPYC, Intel Xeon).", "optB88-vdW single point on a slab in our DFT code, with a search for lower electronic states, 2 runs (130 to 139 atoms): 89 to 195 s each on 16 vCPUs (AMD EPYC, Intel Xeon).", "RPBE single point on a slab in our DFT code, with a search for lower electronic states, 2 runs (130 to 139 atoms): 77 to 79 s each on 16 vCPUs (AMD EPYC).", "rev-vdW-DF2 force constants of an adsorbate by finite differences in our DFT code, 2 runs (139 atoms): 1,210 to 1,236 s each on 16 vCPUs (AMD EPYC, Intel Xeon)."]}